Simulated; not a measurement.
{"formula": "Ti2NbPd", "space_group": "P4/mmm", "property": "Bader charges", "method": {"name": "r²SCAN, with Bader's analysis of the density", "program": "our DFT code", "known_error": "In our tests on over 100 crystals, our DFT code's and VASP's mean charges of an element differed by 0.01 e in the median, and by about 0.3 e at most, in perchlorates, where our DFT code's match a calculation with all the electrons."}, "notes": ["A Bader charge is not an oxidation state: in a salt it's usually smaller, and in an alloy it also counts how the atoms share the space.", "Our own script averages the atoms' charges, and gives any maximum of the density on a bond between two like atoms of a non-metal or metalloid to those atoms.", "Electrons between the atoms, as in an electride, count as an atom's unless the density has a maximum there."], "caution": "The crystal's structure or ground state is in some doubt; see the notes after the results.", "structure": {"cell": {"a": 4.483, "c": 3.221}, "sites": [["Ti", "2e", 0, 0.5, 0.5], ["Nb", "1a", 0, 0, 0], ["Pd", "1c", 0.5, 0.5, 0]], "relaxed_in": "r²SCAN", "starting_structure": "a calculated one from the Alexandria database"}, "values": {"mean_charges_e": {"Ti": 1.07, "Nb": -0.46, "Pd": -1.68}, "mean_basin_volumes_Å3": {"Ti": 11.3, "Nb": 19.9, "Pd": 22.2}}, "ground_state": {"method": "r²SCAN", "program": "our DFT code", "energy_above_hull_meV_per_atom": 59, "magnetic_order": "none"}, "notes_on_the_results": {"notes": ["The remaining notes are on the crystal's structure and ground state.", "Another structure of this formula, one from Alexandria in space group P4/mmm too but with its atoms arranged differently, lies 43 meV per atom below the crystal."]}, "run_times": {"this_property": ["Our DFT code, r²SCAN single point with Bader charges (4 atoms, 3,328 k-points): 18 s on 4 vCPUs (AMD EPYC)."]}}